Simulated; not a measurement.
{"formula": "C21H24O8S2", "space_group": "P1", "property": "refractive index and optical absorption", "method": {"name": "r²SCAN+rVV10 by independent particles, moved to HSE06's gap, without excitons, local fields, phonons or spin–orbit coupling", "program": "dft", "known_error": "In our tests on three crystals of molecules or rare-gas atoms the refractive index was 6 to 9% too high, partly because their relaxed cells are denser than the measured ones."}, "notes": ["Local fields, which are strong in a molecule or a molecular ion, would lower the index most along its bonds, and can halve the birefringence, though they hardly changed a carbonate's.", "The onsets rest on HSE06's gap, which is too narrow in such crystals, and leave out excitons, which lower a real edge and so take back much of that error, or reverse it. In our two tests, that gap lay 0.3 and 0.4 eV above the measured edge of absorption.", "Coordinates of k are in the reciprocal axes of the conventional cell.", "The remaining notes are on the crystal's structure and ground state.", "In a crystal of molecules, the gap in r²SCAN+rVV10 was typically 35 to 45% narrower than by G₀W₀ in our tests."], "structure": {"cell": {"a": 5.251, "b": 8.024, "c": 13.266, "alpha": 94.18, "beta": 98.13, "gamma": 107.5}, "sites": [["C", "1a", 0, 0, 0], ["C", "1a", -0.0202, 0.1678, 0.3019], ["C", "1a", 0.0129, 0.0446, 0.2221], ["C", "1a", 0.0606, 0.6185, 0.2273], ["C", "1a", 0.0775, 0.187, 0.7977], ["C", "1a", 0.1656, 0.3571, 0.849], ["C", "1a", 0.1355, 0.5169, 0.5068], ["C", "1a", 0.1975, 0.6972, 0.5326], ["C", "1a", 0.2975, 0.4568, 0.448], ["C", "1a", 0.4164, 0.8136, 0.4998], ["C", "1a", 0.5156, 0.572, 0.4142], ["C", "1a", 0.5753, 0.7516, 0.4408], ["C", "1a", 0.6157, 0.4683, 0.1093], ["C", "1a", 0.6538, 0.5484, 0.7115], ["C", "1a", 0.7199, 0.2511, 0.6916], ["C", "1a", 0.7678, 0.9148, 0.1548], ["C", "1a", 0.803, 0.4227, 0.7423], ["C", "1a", 0.8196, 0.8575, 0.049], ["C", "1a", 0.8339, 0.6405, 0.1517], ["C", "1a", 0.8548, 0.1326, 0.7186], ["C", "1a", 1.0276, 0.474, 0.8212], ["H", "1a", -0.0309, 0.4235, 0.533], ["H", "1a", 0.0939, 0.6068, 0.8607], ["H", "1a", 0.0796, 0.7483, 0.5799], ["H", "1a", 0.163, 0.5384, 0.1901], ["H", "1a", 0.1942, 0.0049, 0.2345], ["H", "1a", 0.2019, 0.0546, 0.0465], ["H", "1a", 0.2091, 0.7454, 0.2581], ["H", "1a", 0.343, 0.3964, 0.9085], ["H", "1a", 0.4623, 0.9539, 0.5197], ["H", "1a", 0.449, 0.4936, 0.0607], ["H", "1a", 0.4371, 0.4803, 0.6894], ["H", "1a", 0.5344, 0.4007, 0.1719], ["H", "1a", 0.6366, 0.5208, 0.3685], ["H", "1a", 0.6861, 0.6542, 0.7729], ["H", "1a", 0.5425, 0.2093, 0.6315], ["H", "1a", 0.5941, 0.9643, 0.1496], ["H", "1a", 0.746, 0.843, 0.416], ["H", "1a", 0.6244, 0.7974, -0.0027], ["H", "1a", 0.6983, 0.3835, 0.0649], ["H", "1a", 0.723, 0.6097, 0.645], ["H", "1a", 0.787, -0.0008, 0.6801], ["H", "1a", 0.7821, 0.1719, 0.3154], ["H", "1a", 0.9085, 0.1038, 0.9868], ["H", "1a", 0.9805, 0.5536, 0.2906], ["O", "1a", 0.0228, 0.917, 0.9026], ["O", "1a", 0.0669, 0.2282, 0.2109], ["O", "1a", 0.0988, 0.1361, 0.4938], ["O", "1a", 0.2299, 0.9106, 0.7547], ["O", "1a", 0.4807, 0.1228, 0.9092], ["O", "1a", 0.4741, 0.2017, 0.391], ["O", "1a", 0.7059, 0.7552, 0.1991], ["O", "1a", 0.9504, 0.7303, 0.0718], ["S", "1a", 0.2335, 0.0336, 0.839], ["S", "1a", 0.2296, 0.2295, 0.4166]], "relaxed_in": "r²SCAN+rVV10", "starting_structure": "a measured one from the Crystallography Open Database"}, "values": {"refractive_index_at_long_wavelengths": 1.68, "electronic_permittivity": 2.83, "refractive_index_at_589_nm": 1.71, "refractive_index_at_589_nm_by_polarisation": {"at 14° from c": 1.66, "nearly perpendicular to the bc plane": 1.69, "at 15° from b": 1.8}, "birefringence_at_long_wavelengths": 0.123, "birefringence_at_589_nm": 0.14, "abbe_number": 31, "onset_of_direct_absorption_at_1_per_μm_eV": 4.95, "onset_above_band_gap_eV": 0.16, "onset_of_direct_absorption_at_10_per_μm_eV": 5.1, "direct_absorption_at_589_nm_per_μm": 0, "efficiency_of_an_ideal_solar_cell_0.5_μm_thick_by_direct_absorption_percent": 0.0}, "ground_state": {"method": "r²SCAN+rVV10", "program": "dft", "energy_above_hull_meV_per_atom": 245, "magnetic_order": "none"}, "notes_on_the_results": {"notes": ["Every transition is moved up by 0.78 eV, which makes the least direct gap 4.81 eV, as in HSE06. The band gap in HSE06 is 4.78 eV, and without phonons nothing is absorbed between the two.", "The transition across r²SCAN+rVV10's least direct gap, at the zone-boundary point k = (0.5, −0.5, 0), is weak: its Kane energy 2|p|²/m is 0.02 eV, as a mean over polarisations. The first transition at that point whose mean Kane energy is 1 eV or more lies 0.49 eV higher.", "Some polarisation reaches 1 per μm at 4.84 eV, and at 5.24 eV all of them do, a spread of 0.40 eV. The first polarisation lies at 34° from c and the last at 50° from c, 84° apart.", "Up to 12 eV, the mean ε₂, smoothed by 0.1 eV, has peaks of 3.9 at 5.6 eV and 3.6 at 6.2 eV.", "The remaining notes are on the crystal's structure and ground state.", "Its volume ends 8% smaller than in the measured structure from which it began. The calculation leaves out thermal and zero-point expansion."]}, "run_times": {"this_property": ["HSE06 single point with band energies (55 atoms, 16 k-points, bands at 5 k-points): 47 s on 32 vCPUs (Intel Xeon).", "r²SCAN+rVV10 single point with independent-particle optics (55 atoms, 36 k-points, 214 bands, k·p interpolation between the k-points): 43 s on 16 vCPUs (AMD EPYC).", "r²SCAN+rVV10 single point with independent-particle optics (55 atoms, 36 k-points, 1 k-point for the optics, 82 empty bands): 58 s on 16 vCPUs (Intel Xeon).", "Together these used 52 vCPU-minutes."]}}